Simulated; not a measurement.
{"film": "Ir", "face": "Ir(211)", "precursor": "Ir(hfac)(CO)2", "co_reactants": ["O2", "H2"], "abbreviations": {"Hhfac": "hexafluoroacetylacetone (enol), C5H2O2F6", "hfac": "hexafluoroacetylacetonate, C5HO2F6"}, "about": "A calculated cycle of thermal atomic layer deposition (ALD), in growth on one face of the film itself, so it says nothing of nucleation on another material. Its values are calculated, and use a measurement only where they say so. The precursor and the process may never have been tried, and volatility wasn't calculated. * marks an adsorbed species, (g) a gas and (s) a solid. Formulas show which atoms are joined, and no multiple bonds.", "caveat": "In rev-vdW-DF2's tests of this slab with Cl, CO and an adatom, a finer k-mesh than the energies' moved an energy of adsorption by up to 0.008 eV (0.4%), a wider cell (where the site was the same) by 0.009 eV (0.5%), and more held layers by 0.02 eV (1.2%), where the percentages are of those energies' mean size.", "series": ["Thermal ALD on Ir(211) with O2 and then H2, in which the metal's precursor changes", "Thermal ALD on Ir(211) from Ir(hfac)(CO)2, in which the co-reactant changes", "Thermal ALD from Ir(hfac)(CO)2 and O2 and then H2, in which the film or its face changes"], "conditions": "Ir(hfac)(CO)2 at 10 Pa for 2 s, then O2 at 100 Pa for 10 s, then H2 at 100 Pa for 10 s, each followed by 5 s in vacuum.", "method": {"slab": "The slab was cut from the crystal at rev-vdW-DF2's lattice (a = 3.859 Å), and is 8.5 Å thick, with its lowest 50% of atoms held. It has (111) terraces three atoms wide, between (100) steps.", "dft": "Plane-wave PAW DFT in our DFT code. Each adsorbed fragment and each step was calculated alone on a slab about 11 to 14 Å wide. Learned potentials proposed poses and paths, and rev-vdW-DF2 gave the structures and the adsorbates' harmonic vibrations. r²SCAN+rVV10, optB88-vdW and RPBE are single points on those. optB88-vdW is close kin to rev-vdW-DF2, so their agreement shows little. RPBE has no dispersion, and can leave a molecule unbound on those structures, which acts as a false barrier to its landing, so its kinetics means little for bulky precursors.", "network": "The steps were listed by rule: the loss of each ligand, the scissions of small fragments, chosen transfers of H and of ligands, and the ways to volatile products. A step outside that list may be faster. A metal complex or silane that any of our cycles doses is taken only in the pose in which it lands, even where a step makes it on the face. Some have a form that is lower by 0.2 to about 2 eV, so such a step can be far too slow. A larger ligand breaks down only by the one or two routes that a rough search with the learned potential PET-MAD found easiest, and takes H in one order. That choice matters: for one Ru precursor, adding other cycles' carbon fragments cut the growth 7 to 600 times, and the precursor's own deposition thousands of times.", "rates": "Harmonic transition-state theory, on the adsorbates' own modes less a saddle's lowest, with those under 50 cm⁻¹ raised to that, and ideal gases with their full entropy. There's no tunnelling, and equivalent paths count once. Diffusion and a molecule's landing in its adsorbed state are assumed to have no barrier. An atom joins or leaves a solid, with no barrier, as a bare adatom. On a flat face a lone one usually lies well above the solid, so the last ligand may leave more easily at a real step or island. A metal atom can also do so with one of the face's O, as at a kink, and in a further run with one halogen. Either can give etching, which may or may not be real. Where DFT's layers of a compound film's own elements, or of Al or Zn, gather into islands, atoms also pass straight between those and the solids, which can speed etching as well as growth, though a step's values are a lone adatom's. Other atoms first have to leave theirs.", "simulation": "Our own mean-field rate equations, with 15 sites a nm² and nothing fitted to measurements, ran from the clean face for up to 100 cycles. Residues can go on building up for thousands, so even a growth that isn't marked as still changing may later fall, or stop. By-products never return, one with a metal, Si or B but no C or H leaves no faster than its vapour pressure in that functional allows (where it isn't also a reactant, and the calculated solids and 100 Pa of O2 can make it up; RPBE's is often many powers of ten above the others', and can give false etching), and the face keeps its structure. In a cycle, residues stay on top and block the face, and a solid that their chemical potentials favour is only noted. The precursor was also run by itself, on the steps that all its cycles on this face share, and once more with its metal's carbides, nitrides, oxides and phosphides free to grow and one atomic layer of the film within reach. Any carbon of its own can also become graphite, with no barrier, in a third such run, and in no other. In those three its own O, and its N except on a nitride, are crowded as its other fragments are. No other solid has a surface of its own, so the model can miss the growth of an oxide that ends a real window. The cycles ended sooner only where they repeated exactly, or were very slow to integrate. Any others are marked as still changing if their deposit varied by over 5% plus 0.005 atoms a nm² in the last 30, unless they swing. A swing's mean can depend on the time steps. Bare foreign adatoms that are under 1e-20 a site name no solid, unless the face also holds islands of them, or bare carbon chains.", "crowding": "A fragment's binding weakens as in DFT's layers of it, or of one with the same two or more atoms other than H, and steeply beyond the densest, which a small cell can make too sharp for a large ligand. Any other, and NH3, is raised by the layer's spreading pressure times its van der Waals footprint, and if it's volatile by at most its binding. Any attraction in DFT's layers is left out, unless single atoms gather into islands. A gas with a calculated vapour pressure counts as volatile above 1e-4 Pa, a sharp switch that can itself start or stop the growth. Only this cycle's own layers lend their curves, so another cycle on this face may crowd the same fragment differently. A molecule that may lie on top of the layer takes almost no room, so one that evaporates slowly can pile up past a layer. A metal complex's saddle is raised as its reactants are, and any other by the mean of its two sides. There are no hydrogen bonds between unlike species, so NH3 and H2O are hindered too much. In 5678 of our rev-vdW-DF2 calculations of a fragment or a saddle in a layer of another, made after this rule was chosen, the mean rise was 0.52 eV, and 0.80 eV by this rule, whose mean error was 0.50 eV (77% of the rises' mean size). 40% of those layers were of O, CO, Cl or F, and 75% on pure metals. A full layer can jam, since a step's products need their whole size in it, which can give a false lack of growth. Growth can be very sensitive to those sizes: making one residue 7% smaller cut one cycle's a hundredfold, and giving fragments that differ only in H their own sizes, in place of one, moved some onsets by over 200 K, in several functionals alike. The model also assumes that H crowds only H, that bare metal atoms crowd only each other, that a co-reactant's own O, N, halogen, Si, B, Al or Zn species crowd only each other (but for O beside a halide or oxide precursor), and that all the rest crowd each other. In DFT's layers those groups do crowd each other. The assumption stands in for a real layer's defects and for reactions on top of it, so the groups' amounts can add up to more than a real face holds. One further run has a single group. Where a layer was calculated in two cells, and its lone fragment binds more strongly in the wider one than in the narrower, that gain is left out, as is any smaller repulsion."}, "checks_against_measurements": ["This model missed our pass mark against published processes (70% of each outcome right, and temperatures within 50 K, better than guessing their median and 75% in order). So did an earlier version, whose cases guided its changes. It ran at its own doses, on flat faces, and is fitted to no case, but wasn't built blind to any. Growth counted, self-limited or not, at any temperature that the paper tried, unless one foreign solid stayed favoured. The figures are rev-vdW-DF2's. Its new cases are too few for a pass. Of 6 processes that grew the metal, it grew it in 3, but all of those are just old cases with one more dose. In 6 that grew an oxide or a nitride, it grew no metal, but nothing else either. For 7 precursors, its temperatures of decomposition were a mean 219 K from the published ones (42% of the absolute temperature; +162 K with its sign), or 120 K (23%; +40 K) if their carbon can become graphite, against 85 K for guessing their median. Many of the published ones are only upper bounds, and one is disputed. On the old cases, which are no test of the changes, it grew the metal in 19 of the 24 that did (RPBE in 4, and rev-vdW-DF2 in 2 if every adsorbate crowds every other), and wrongly in 3 of the 11 that didn't. It was off by 78 K (16%; +58 K) in 18 lowest reported temperatures of growth, against 47 K for guessing, and by 267 K (50%; +255 K) in 8 of decomposition, or 126 K (24%; +37 K) with graphite, against 86 K. Temperatures outside 50 to 650 °C count as those ends, and without graphite 9 of the 15 precursors didn't decompose below 650 °C. Most of the processes that grew the metal burn the ligands of Ru, Rh or Ir, and none confirms the model's growth from a chloride, or of a silicide or an aluminide.", "Against the tabulated enthalpies of 26 whole reactions of 12 precursors (halides, carbonyls and RuO₄), for each molecule of precursor, the mean absolute error was 1.57 eV (47% of the mean size) in rev-vdW-DF2, 1.59 (47%) in r²SCAN+rVV10, 1.94 (57%) in optB88-vdW and 1.76 (52%) in RPBE. Every one was too far uphill in every method, so the methods' spread doesn't show this error. VASP repeated three of them in all but RPBE, and was a further 0.05 to 0.36 eV uphill (2% to 13% of the error). In rev-vdW-DF2, 93 differences between them of over 0.3 eV (5.1 on average) were 15% off, and 95% had the right sign. So rev-vdW-DF2 missed our pass mark (0.5 eV and 15%). For 3 that burn two precursors' ligands, the mean absolute error was 5.53 eV (8.9% of the mean size) in rev-vdW-DF2, 4.46 (7.1%) in r²SCAN+rVV10, 5.67 (9.1%) in optB88-vdW and 4.88 (7.8%) in RPBE. So rev-vdW-DF2 missed our pass mark (the same).", "Against 15 barriers of small molecules on Ru, Rh, Ir and NiAl, derived from measurements (three are those of functionals that match molecular beams, one of them RPBE), the mean absolute error was 0.41 eV (46% of the mean size) in rev-vdW-DF2, 0.50 (55%) in r²SCAN+rVV10, 0.35 (39%) in optB88-vdW and 0.16 (18%) in RPBE. On average rev-vdW-DF2 put the 7 from the gas 0.56 eV (77%) too low, the 5 splittings on the surface 0.29 eV (31%) too low and the 3 recombinations 0.28 eV (22%) too high. In rev-vdW-DF2, 29 differences between them of over 0.2 eV (0.87 on average) were 58% off, and 86% had the right sign. So rev-vdW-DF2 missed our pass mark (0.2 eV and 25%, with differences under 50% off and 85% right in sign). RPBE met it. Trends between faces are barely tested. No measured case had a halogen, a precursor or a large ligand, or was on Mo or a silicide.", "Against 9 binding energies of H, O and small molecules on Ru, Rh and Ir, derived from measurements, the mean absolute error was 0.33 eV (29% of the mean size) in rev-vdW-DF2, 0.49 (43%) in r²SCAN+rVV10, 0.33 (29%) in optB88-vdW and 0.29 (25%) in RPBE. In rev-vdW-DF2, all of them were too strong. RPBE's error is mostly that of NH₃ and two alkanes, which it binds too weakly or not at all. In rev-vdW-DF2, 7 differences between them of over 0.2 eV (0.61 on average) were 25% off, and 100% had the right sign. So rev-vdW-DF2 missed our pass mark (0.2 eV and 25%, with differences under 50% off and 85% right in sign). Trends between faces are barely tested. No measured case had a halogen, a precursor or a large ligand, or was on Mo or a compound."], "this_network": {"fragments": 73, "steps": {"with a saddle": 125, "with no saddle on their lowest proposed path": 2, "with an estimated top": 3, "dropped, since a fragment of theirs falls apart by itself": 1}, "layers": 12}, "how_steps_are_given": "Each functional's list is the reaction energy and the barrier (electronic, in eV), and log10 of the rate constant per second at 200, 300 and 400 °C. All are for the bare face, and count from reactants that lie apart, so crowding changes them. A rate is the constant times each reactant's coverage, and a landing's is for one site at its dose's pressure. The bonds and the prefactor are rev-vdW-DF2's, and the prefactor goes with the electronic barrier at 300 °C. The lists of fastest steps rank only scissions, chosen transfers and desorption, and not additions or most other reverse steps, which may be faster.", "cycle": {"simulation": "rev-vdW-DF2's at 250 °C", "outcome": "self-limited growth", "its last cycle's balance for each Ir atom, to two figures, without traces but with side reactions, which an endless supply of gas can make huge": "Ir(hfac)(CO)2(g) + 6.5 H2(g) + 2.9 O2(g) → Ir(s) + 1.2 CF3CHO(g) + 1.1 CO2(g) + 2.8 CO(g) + 0.78 CH4(g) + 3.7 H2O(g) + 2.5 HF(g)", "route": "One closed route along that cycle's net flows, for one unit of Ir. Others run beside it, so its net reaction needn't be the balance.", "net": {"reaction": "Ir(hfac)(CO)2(g) + 9/2 H2(g) + 3/2 O2(g) → Ir(s) + CF3CHO(g) + CO2(g) + 3 CO(g) + CH4(g) + H2O(g) + 3 HF(g)", "electronic energy, and free energy at 200, 300 and 400 °C with each gas at 1 bar, in eV": {"rev-vdW-DF2": [-6.41, -8.72, -9.28, -9.84], "r²SCAN+rVV10": [-6.26, -8.57, -9.14, -9.69], "optB88-vdW": [-6.32, -8.63, -9.2, -9.75], "RPBE": [-7.17, -9.48, -10.05, -10.6]}, "agreement": "The functionals agree on the sign at 300 °C, where they differ by up to 0.91 eV, or 10% of its mean size.", "by_other_methods": {"about": "Enthalpy at 298 K, partly from measurement. The gases and the solid's free atoms are in each method, in Gaussians, with rev-vdW-DF2's vibrations. The atoms condense by their elements' measured enthalpies of sublimation (CRC Handbook, 2000), and a compound forms from its elements in rev-vdW-DF2. It has no spin–orbit coupling, whose lowering of a heavy atom would put deposition further downhill. No rate or simulation uses it. Against the tabulated enthalpies of 12 reductions of gaseous halides and oxides by H₂, the mean absolute error was 0.46 eV (20% of the mean size) in ωB97M-V, 0.55 (23%) in ωB97M(2) and 0.35 (15%) in CCSD(T). So ωB97M-V missed our pass mark (0.5 eV and 15%). On the 26 reactions by which the slabs' methods were checked, the mean absolute error was 0.72 eV (21% of the mean size) in ωB97M-V, 0.85 (25%) in ωB97M(2) and 0.32 (9.4%) in CCSD(T). On the 3 that burn ligands, the mean absolute error was 1.68 eV (2.7% of the mean size) in ωB97M-V, 1.68 (2.7%) in ωB97M(2) and 0.32 (2.1%) in CCSD(T) (on the 1 that gave a value). No scored case had Rh or Ir.", "enthalpy_at_25_°C_eV": {"CCSD(T)": -7.72, "ωB97M-V": -7.66, "ωB97M(2)": -7.06}}}, "doses": [{"dose": "Ir(hfac)(CO)2", "sum": "Ir(hfac)(CO)2(g) + CO* → Ir(s) + CC(CF3)O* + CF3CHO(g) + 3 CO(g)", "steps": [{"step": "Ir(hfac)(CO)2(g) → Ir(hfac)(CO)2*", "rev-vdW-DF2": [-4.2, 0.0, 3.6, 3.5, 3.5], "r²SCAN+rVV10": [-5.01, 0.0, 3.6, 3.5, 3.5], "optB88-vdW": [-4.12, 0.0, 3.6, 3.5, 3.5], "RPBE": [-1.64, 0.0, 3.6, 3.5, 3.5]}, {"step": "Ir(hfac)(CO)2* → Ir(CO)2* + hfac*", "rev-vdW-DF2": [-0.79, 0.31, 9.7, 10.3, 10.8], "r²SCAN+rVV10": [-0.79, 0.34, 9.4, 10.0, 10.5], "optB88-vdW": [-0.74, 0.26, 10.2, 10.8, 11.1], "RPBE": [-1.18, 0.08, 12.2, 12.4, 12.5], "bonds_at_the_saddle": "Ir–O 3.08 Å", "log10_prefactor": 13.0}, {"step": "hfac* → CHC(CF3)O* + CF3CO*", "rev-vdW-DF2": [-0.48, 0.61, 7.0, 8.1, 8.9], "r²SCAN+rVV10": [-0.49, 0.65, 6.6, 7.7, 8.6], "optB88-vdW": [-0.47, 0.59, 7.2, 8.3, 9.0], "RPBE": [-0.75, 0.59, 7.1, 8.2, 9.0], "bonds_at_the_saddle": "C–C 2.08 Å", "log10_prefactor": 13.4}, {"step": "CHC(CF3)O* → CF3CO* + CH*", "rev-vdW-DF2": [-0.52, 0.89, 4.3, 5.9, 7.0], "r²SCAN+rVV10": [-0.63, 0.89, 4.3, 5.8, 6.9], "optB88-vdW": [-0.47, 0.96, 3.5, 5.2, 6.4], "RPBE": [-0.51, 1.02, 2.9, 4.7, 5.9], "bonds_at_the_saddle": "C–C 1.81 Å", "log10_prefactor": 13.7}, {"step": "Ir(CO)2* → Ir(CO)* + CO*", "rev-vdW-DF2": [-0.34, 0.08, 12.1, 12.2, 12.3], "r²SCAN+rVV10": [-0.41, 0.05, 12.3, 12.4, 12.5], "optB88-vdW": [-0.35, 0.06, 12.2, 12.3, 12.4], "RPBE": [-0.48, 0.05, 12.4, 12.5, 12.5], "bonds_at_the_saddle": "Ir–C 2.37 Å", "log10_prefactor": 12.9}, {"step": "Ir(CO)* → Ir* + CO*", "rev-vdW-DF2": [-0.03, 0.45, 8.0, 8.8, 9.3], "r²SCAN+rVV10": [-0.07, 0.46, 7.9, 8.7, 9.3], "optB88-vdW": [-0.03, 0.46, 7.8, 8.6, 9.2], "RPBE": [-0.01, 0.52, 7.1, 8.1, 8.8], "bonds_at_the_saddle": "Ir–C 2.41 Å", "log10_prefactor": 12.7}, {"step": "CO* → CO(g)", "times": "3", "rev-vdW-DF2": [2.45, 2.45, -9.7, -5.3, -2.3], "r²SCAN+rVV10": [2.71, 2.71, -12.5, -7.6, -4.2], "optB88-vdW": [2.4, 2.4, -9.1, -4.8, -1.9], "RPBE": [2.14, 2.14, -6.4, -2.6, 0.1], "log10_prefactor": 16.2}, {"step": "CH* → C* + H*", "rev-vdW-DF2": [0.05, 0.94, 4.4, 6.0, 7.1], "r²SCAN+rVV10": [-0.08, 0.89, 4.9, 6.4, 7.4], "optB88-vdW": [0.09, 0.99, 3.9, 5.5, 6.7], "RPBE": [0.12, 0.99, 3.9, 5.5, 6.7], "bonds_at_the_saddle": "C–H 1.51 Å", "log10_prefactor": 14.2}, {"step": "CF3CO* + C* → CC(CF3)O*", "rev-vdW-DF2": [0.24, 1.22, 0.0, 2.2, 3.8], "r²SCAN+rVV10": [0.3, 1.29, -0.8, 1.6, 3.2], "optB88-vdW": [0.3, 1.25, -0.3, 1.9, 3.6], "RPBE": [0.61, 1.48, -2.7, 0.0, 1.9], "bonds_at_the_saddle": "C–C 2.24 Å", "log10_prefactor": 12.9}, {"step": "CF3CO* + H* → CF3CHO*", "rev-vdW-DF2": [0.56, 0.82, 4.2, 5.7, 6.8], "r²SCAN+rVV10": [0.65, 0.85, 3.8, 5.4, 6.5], "optB88-vdW": [0.49, 0.82, 4.1, 5.6, 6.7], "RPBE": [0.64, 0.9, 3.2, 4.9, 6.1], "bonds_at_the_saddle": "C–H 1.44 Å", "log10_prefactor": 12.9}, {"step": "CF3CHO* → CF3CHO(g)", "rev-vdW-DF2": [1.89, 1.89, -1.5, 1.9, 4.2], "r²SCAN+rVV10": [2.22, 2.22, -5.0, -1.0, 1.7], "optB88-vdW": [1.92, 1.92, -1.7, 1.7, 4.0], "RPBE": [1.03, 1.03, 7.7, 9.5, 10.7], "log10_prefactor": 18.5}, {"step": "Ir* → Ir(s)", "reaction_energy_eV": {"rev-vdW-DF2": -0.52, "r²SCAN+rVV10": -0.51, "optB88-vdW": -0.49, "RPBE": -0.47}}]}, {"dose": "O2", "sum": "CC(CF3)O* + 3/2 O2(g) → CF3C(O)O* + CO2(g)", "steps": [{"step": "CC(CF3)O* → CF3CO* + C*", "rev-vdW-DF2": [-0.24, 0.98, 3.0, 4.8, 6.0], "r²SCAN+rVV10": [-0.3, 1.0, 2.8, 4.6, 5.9], "optB88-vdW": [-0.3, 0.95, 3.3, 5.0, 6.2], "RPBE": [-0.61, 0.87, 4.1, 5.7, 6.8], "bonds_at_the_saddle": "C–C 2.24 Å", "log10_prefactor": 13.3}, {"step": "O2(g) → O2*", "times": "3/2", "rev-vdW-DF2": [-2.56, 0.0, 5.2, 5.1, 5.1], "r²SCAN+rVV10": [-2.52, 0.0, 5.2, 5.1, 5.1], "optB88-vdW": [-2.58, 0.0, 5.2, 5.1, 5.1], "RPBE": [-1.97, 0.0, 5.2, 5.1, 5.1]}, {"step": "O2* → 2 O*", "times": "3/2", "rev-vdW-DF2": [-2.69, 0.01, 13.0, 13.0, 13.0], "r²SCAN+rVV10": [-2.9, 0.04, 12.7, 12.8, 12.8], "optB88-vdW": [-2.71, 0.0, 13.0, 13.1, 13.1], "RPBE": [-2.59, 0.0, 13.0, 13.1, 13.1], "bonds_at_the_saddle": "O–O 1.54 Å", "log10_prefactor": 13.1}, {"step": "CF3CO* + O* → CF3C(O)O*", "rev-vdW-DF2": [0.18, 1.36, -2.0, 0.5, 2.3], "r²SCAN+rVV10": [0.2, 1.41, -2.5, 0.1, 2.0], "optB88-vdW": [0.18, 1.38, -2.1, 0.4, 2.2], "RPBE": [0.03, 1.56, -4.0, -1.2, 0.9], "bonds_at_the_saddle": "C–O 1.90 Å", "log10_prefactor": 12.5}, {"step": "C* + O* → CO*", "rev-vdW-DF2": [-0.77, 1.3, -0.9, 1.5, 3.2], "r²SCAN+rVV10": [-0.7, 1.4, -1.9, 0.7, 2.5], "optB88-vdW": [-0.83, 1.34, -1.3, 1.1, 2.9], "RPBE": [-1.08, 1.45, -2.5, 0.2, 2.1], "bonds_at_the_saddle": "C–O 1.97 Å", "log10_prefactor": 13.0}, {"step": "CO* + O* → CO2*", "rev-vdW-DF2": [1.27, 1.66, -5.4, -2.3, -0.1], "r²SCAN+rVV10": [1.4, 1.81, -7.0, -3.6, -1.3], "optB88-vdW": [1.28, 1.67, -5.5, -2.4, -0.2], "RPBE": [1.3, 1.84, -7.3, -3.9, -1.5], "bonds_at_the_saddle": "C–O 1.68 Å", "log10_prefactor": 12.3}, {"step": "CO2* → CO2(g)", "rev-vdW-DF2": [0.62, 0.62, 9.2, 10.3, 11.0], "r²SCAN+rVV10": [0.79, 0.79, 7.4, 8.8, 9.7], "optB88-vdW": [0.61, 0.61, 9.3, 10.3, 11.1], "RPBE": [0.07, 0.07, 13.0, 13.1, 13.1], "log10_prefactor": 15.7}]}, {"dose": "H2", "sum": "CF3C(O)O* + 9/2 H2(g) → CH4(g) + H2O(g) + 3 HF(g) + CO*", "steps": [{"step": "CF3C(O)O* → CF3CO* + O*", "rev-vdW-DF2": [-0.18, 1.19, 0.5, 2.6, 4.1], "r²SCAN+rVV10": [-0.2, 1.21, 0.3, 2.4, 3.9], "optB88-vdW": [-0.18, 1.2, 0.4, 2.5, 4.0], "RPBE": [-0.03, 1.53, -3.2, -0.4, 1.5], "bonds_at_the_saddle": "C–O 1.90 Å", "log10_prefactor": 13.0}, {"step": "CF3CO* → CF2CO* + F*", "rev-vdW-DF2": [-0.2, 1.14, 1.5, 3.5, 5.0], "r²SCAN+rVV10": [-0.41, 1.23, 0.5, 2.8, 4.3], "optB88-vdW": [-0.12, 1.12, 1.7, 3.7, 5.2], "RPBE": [0.47, 1.28, 0.0, 2.3, 3.9], "bonds_at_the_saddle": "C–F 2.07 Å", "log10_prefactor": 13.6}, {"step": "CF2CO* → CF2* + CO*", "rev-vdW-DF2": [-1.67, 0.18, 13.0, 13.1, 13.1], "r²SCAN+rVV10": [-1.66, 0.35, 11.3, 11.9, 12.4], "optB88-vdW": [-1.76, 0.07, 13.0, 13.1, 13.1], "RPBE": [-2.33, 0.0, 13.0, 13.1, 13.1], "bonds_at_the_saddle": "C–C 1.80 Å", "log10_prefactor": 14.6}, {"step": "CF2* → CF* + F*", "rev-vdW-DF2": [-0.61, 0.67, 5.7, 6.9, 7.7], "r²SCAN+rVV10": [-0.72, 0.68, 5.6, 6.8, 7.7], "optB88-vdW": [-0.59, 0.66, 5.8, 7.0, 7.8], "RPBE": [-0.51, 0.76, 4.8, 6.1, 7.1], "bonds_at_the_saddle": "C–F 1.78 Å", "log10_prefactor": 12.8}, {"step": "H2(g) → H2*", "times": "9/2", "rev-vdW-DF2": [-0.06, 0.0, 5.8, 5.7, 5.7], "r²SCAN+rVV10": [-0.07, 0.0, 5.8, 5.7, 5.7], "optB88-vdW": [-0.07, 0.0, 5.8, 5.7, 5.7], "RPBE": [0.02, 0.02, 5.8, 5.7, 5.7]}, {"step": "CF* → C* + F*", "rev-vdW-DF2": [-0.16, 1.04, 2.5, 4.4, 5.7], "r²SCAN+rVV10": [-0.34, 1.03, 2.6, 4.5, 5.8], "optB88-vdW": [-0.21, 1.07, 2.2, 4.1, 5.5], "RPBE": [-0.08, 1.22, 0.6, 2.8, 4.3], "bonds_at_the_saddle": "C–F 1.88 Å", "log10_prefactor": 13.5}, {"step": "H2* → 2 H*, with no saddle by assumption", "times": "9/2", "note": "Many starts of H2* fell apart as they relaxed on the learned potential PET-MAD, so the simulation lets it split and rejoin with no saddle, beside any path that has one. DFT didn't test that.", "reaction_energy_eV": {"rev-vdW-DF2": -1.48, "r²SCAN+rVV10": -1.76, "optB88-vdW": -1.35, "RPBE": -1.31}}, {"step": "C* + H* → CH*", "rev-vdW-DF2": [-0.05, 0.89, 3.9, 5.6, 6.7], "r²SCAN+rVV10": [0.08, 0.97, 3.1, 4.9, 6.1], "optB88-vdW": [-0.09, 0.9, 3.8, 5.5, 6.7], "RPBE": [-0.12, 0.87, 4.1, 5.7, 6.9], "bonds_at_the_saddle": "C–H 1.51 Å", "log10_prefactor": 13.4}, {"step": "CH* + H* → CH2*", "rev-vdW-DF2": [0.4, 0.89, 3.4, 5.1, 6.3], "r²SCAN+rVV10": [0.51, 0.98, 2.4, 4.3, 5.6], "optB88-vdW": [0.3, 0.86, 3.6, 5.3, 6.5], "RPBE": [0.27, 0.84, 3.9, 5.5, 6.7], "bonds_at_the_saddle": "C–H 1.22 Å", "log10_prefactor": 12.9}, {"step": "CH2* + H* → CH3*", "rev-vdW-DF2": [0.44, 0.6, 6.7, 7.8, 8.7], "r²SCAN+rVV10": [0.48, 0.63, 6.3, 7.6, 8.4], "optB88-vdW": [0.43, 0.6, 6.6, 7.8, 8.6], "RPBE": [0.4, 0.57, 6.9, 8.1, 8.8], "bonds_at_the_saddle": "C–H 1.57 Å", "log10_prefactor": 13.1}, {"step": "CH3* + H* → CH4*", "rev-vdW-DF2": [0.8, 1.03, 2.4, 4.4, 5.9], "r²SCAN+rVV10": [0.94, 1.16, 1.0, 3.3, 4.9], "optB88-vdW": [0.68, 0.98, 2.9, 4.8, 6.2], "RPBE": [0.62, 0.93, 3.4, 5.3, 6.6], "bonds_at_the_saddle": "C–H 1.43 Å", "log10_prefactor": 13.5}, {"step": "CH4* → CH4(g)", "rev-vdW-DF2": [0.22, 0.22, 11.6, 11.9, 12.0], "r²SCAN+rVV10": [0.36, 0.36, 10.1, 10.6, 11.0], "optB88-vdW": [0.22, 0.22, 11.6, 11.9, 12.0], "RPBE": [-0.17, 0.0, 13.0, 13.1, 13.1], "log10_prefactor": 13.8}, {"step": "F* + H* → HF*", "times": "3", "rev-vdW-DF2": [0.85, 1.17, 1.5, 3.6, 5.1], "r²SCAN+rVV10": [1.05, 1.37, -0.6, 1.9, 3.6], "optB88-vdW": [0.84, 1.18, 1.4, 3.5, 5.0], "RPBE": [0.73, 1.1, 2.2, 4.2, 5.6], "bonds_at_the_saddle": "F–H 1.25 Å", "log10_prefactor": 13.9}, {"step": "HF* → HF(g)", "times": "3", "rev-vdW-DF2": [0.28, 0.28, 11.3, 11.7, 12.0], "r²SCAN+rVV10": [0.39, 0.39, 10.1, 10.7, 11.1], "optB88-vdW": [0.29, 0.29, 11.2, 11.6, 11.9], "RPBE": [0.02, 0.02, 13.0, 13.1, 13.1], "log10_prefactor": 14.2}, {"step": "H* + O* → OH*", "times": "2", "rev-vdW-DF2": [0.29, 1.23, 0.3, 2.6, 4.1], "r²SCAN+rVV10": [0.32, 1.3, -0.4, 2.0, 3.6], "optB88-vdW": [0.26, 1.27, 0.0, 2.3, 3.9], "RPBE": [0.27, 1.34, -0.8, 1.7, 3.4], "bonds_at_the_saddle": "O–H 1.39 Å", "log10_prefactor": 13.4}, {"step": "2 OH* → H2O* + O*", "rev-vdW-DF2": [0.44, 0.77, 5.8, 7.1, 7.9], "r²SCAN+rVV10": [0.52, 0.92, 4.2, 5.7, 6.8], "optB88-vdW": [0.45, 0.79, 5.6, 6.9, 7.8], "RPBE": [0.38, 0.66, 7.0, 8.0, 8.7], "bonds_at_the_saddle": "O–H 1.16 Å, H–O 1.27 Å", "log10_prefactor": 13.8}, {"step": "H2O* → H2O(g)", "rev-vdW-DF2": [0.72, 0.72, 7.8, 9.0, 9.7], "r²SCAN+rVV10": [0.9, 0.9, 5.9, 7.4, 8.4], "optB88-vdW": [0.71, 0.71, 8.0, 9.1, 9.8], "RPBE": [0.29, 0.29, 12.4, 12.8, 13.0], "log10_prefactor": 15.3}]}]}, "competing_reactions": {"fastest_steps_of_each_reactant_and_ligand": {"Ir(hfac)(CO)2*": [{"step": "Ir(hfac)(CO)2* → Ir(hfac)(CO)* + CO*", "rev-vdW-DF2": [-0.77, 0.02, 12.7, 12.8, 12.8], "r²SCAN+rVV10": [-0.87, 0.01, 12.8, 12.8, 12.8], "optB88-vdW": [-0.74, 0.01, 12.8, 12.8, 12.8], "RPBE": [-0.8, 0.0, 12.9, 12.9, 12.9], "bonds_at_the_saddle": "Ir–C 2.30 Å", "log10_prefactor": 12.9}, {"step": "Ir(hfac)(CO)2* → Ir(CO)2* + hfac*", "values": "as above"}, {"step": "Ir(hfac)(CO)2* + H* → Ir(CO)2* + Hhfac*", "note": "Its top isn't a converged saddle, but is held where a learned potential's was.", "rev-vdW-DF2": [-0.38, 1.29, -0.1, 2.3, 3.9], "r²SCAN+rVV10": [-0.37, 1.4, -1.4, 1.2, 3.1], "optB88-vdW": [-0.34, 1.28, -0.1, 2.3, 4.0], "RPBE": [-0.63, 1.22, 0.6, 2.9, 4.5], "log10_prefactor": 13.6}, {"step": "Ir(hfac)(CO)2* → Ir(hfac)(CO)2(g)", "rev-vdW-DF2": [4.2, 4.2, -26.5, -18.7, -13.3], "r²SCAN+rVV10": [5.01, 5.01, -35.1, -25.8, -19.3], "optB88-vdW": [4.12, 4.12, -25.7, -18.0, -12.7], "RPBE": [1.64, 1.64, 0.7, 3.8, 5.9], "log10_prefactor": 18.2}], "O2*": [{"step": "O2* → 2 O*", "values": "as above"}, {"step": "O2* → O2(g)", "rev-vdW-DF2": [2.56, 2.56, -10.3, -5.6, -2.4], "r²SCAN+rVV10": [2.52, 2.52, -9.8, -5.3, -2.1], "optB88-vdW": [2.58, 2.58, -10.4, -5.7, -2.5], "RPBE": [1.97, 1.97, -4.0, -0.4, 2.0], "log10_prefactor": 16.9}], "H2*": [{"step": "H2* → H2(g)", "rev-vdW-DF2": [0.06, 0.06, 11.6, 11.6, 11.5], "r²SCAN+rVV10": [0.07, 0.07, 11.5, 11.5, 11.4], "optB88-vdW": [0.07, 0.07, 11.4, 11.4, 11.4], "RPBE": [-0.02, 0.0, 12.4, 12.2, 12.1], "log10_prefactor": 12.1}, {"step": "H2* → 2 H*", "rev-vdW-DF2": [-1.48, 0.1, 10.3, 10.5, 10.6], "r²SCAN+rVV10": [-1.76, 0.04, 11.0, 11.0, 11.1], "optB88-vdW": [-1.35, 0.12, 10.1, 10.3, 10.5], "RPBE": [-1.31, 0.23, 9.0, 9.4, 9.6], "bonds_at_the_saddle": "H–H 0.77 Å", "log10_prefactor": 11.4}], "CO*": [{"step": "CO* → CO(g)", "values": "as above"}, {"step": "CO* → C* + O*", "rev-vdW-DF2": [0.77, 2.07, -9.9, -6.1, -3.5], "r²SCAN+rVV10": [0.7, 2.1, -10.2, -6.4, -3.7], "optB88-vdW": [0.83, 2.17, -11.0, -7.0, -4.3], "RPBE": [1.08, 2.54, -14.8, -10.2, -7.0], "bonds_at_the_saddle": "C–O 1.97 Å", "log10_prefactor": 12.1}], "hfac*": [{"step": "hfac* → CHC(CF3)O* + CF3CO*", "values": "as above"}, {"step": "hfac* → CF3C(O)CC(CF3)O* + H*", "rev-vdW-DF2": [-0.26, 0.77, 5.7, 7.0, 7.9], "r²SCAN+rVV10": [-0.3, 0.81, 5.4, 6.7, 7.7], "optB88-vdW": [-0.25, 0.8, 5.5, 6.8, 7.7], "RPBE": [-0.39, 0.68, 6.7, 7.8, 8.6], "bonds_at_the_saddle": "C–H 1.44 Å", "log10_prefactor": 13.8}, {"step": "hfac* + O* → CF3C(O)CC(CF3)O* + OH*", "rev-vdW-DF2": [0.02, 1.72, -3.7, -0.7, 1.4], "r²SCAN+rVV10": [0.01, 1.85, -5.1, -1.9, 0.4], "optB88-vdW": [0.02, 1.72, -3.7, -0.7, 1.4], "RPBE": [-0.12, 1.77, -4.2, -1.1, 1.0], "bonds_at_the_saddle": "C–H 1.32 Å, H–O 1.29 Å", "log10_prefactor": 14.4}]}, "the_precursor_alone": {"about": "One dose and purge of the precursor on the clean face at 400 °C, in rev-vdW-DF2's simulation.", "gases_given_off_less_taken_up_per_nm2": {"CO(g)": 12, "Ir(hfac)(CO)2(g)": -4.1, "CF3CHO(g)": 3.6, "HF(g)": 0.49, "CF2CO(g)": 0.21}, "left_on_each_nm2": {"CF*": 4.2, "CF2*": 4.2, "F*": 0.17}, "one_of_its_routes": "Ir(hfac)(CO)2(g) → Ir(s) + CF3CHO(g) + 3 CO(g) + CF2* + CF*", "steps": [{"step": "Ir(hfac)(CO)2(g) → Ir(hfac)(CO)2*", "values": "as above"}, {"step": "Ir(hfac)(CO)2* → Ir(hfac)(CO)* + CO*", "values": "as above"}, {"step": "Ir(hfac)(CO)* → Ir(CO)* + hfac*", "note": "Its lowest proposed path had no saddle. Any further barrier is the height of a pose on that path over the lowest one.", "rev-vdW-DF2": [-0.36, 0.26, 11.0, 11.6, 12.0], "r²SCAN+rVV10": [-0.33, 0.28, 10.8, 11.4, 11.9], "optB88-vdW": [-0.35, 0.17, 11.9, 12.4, 12.7], "RPBE": [-0.86, 0.0, 13.0, 13.1, 13.1], "log10_prefactor": 13.9}, {"step": "hfac* → CHC(CF3)O* + CF3CO*", "values": "as above"}, {"step": "CHC(CF3)O* → CF3CO* + CH*", "values": "as above"}, {"step": "CF3CO* → CF2CO* + F*", "values": "as above"}, {"step": "CF2CO* → CF2* + CO*", "values": "as above"}, {"step": "Ir(CO)* → Ir* + CO*", "values": "as above"}, {"step": "CO* → CO(g)", "times": "3", "values": "as above"}, {"step": "CH* → C* + H*", "values": "as above"}, {"step": "CF3CO* + H* → CF3CHO*", "values": "as above"}, {"step": "CF3CHO* → CF3CHO(g)", "values": "as above"}, {"step": "C* + F* → CF*", "rev-vdW-DF2": [0.16, 1.2, 0.4, 2.6, 4.1], "r²SCAN+rVV10": [0.34, 1.38, -1.5, 1.0, 2.8], "optB88-vdW": [0.21, 1.28, -0.4, 1.9, 3.6], "RPBE": [0.08, 1.3, -0.7, 1.7, 3.4], "bonds_at_the_saddle": "C–F 1.88 Å", "log10_prefactor": 13.1}, {"step": "Ir* → Ir(s)", "values": "as above"}]}, "by_thermodynamics": {"about": "Each reactant's most favourable overall reaction by itself or with the film, whatever its rate, among the calculated solids and this network's gases, by rev-vdW-DF2's free energy at 300 °C.", "Ir(hfac)(CO)2": {"reaction": "Ir(hfac)(CO)2(g) → Ir(s) + 15/4 C(s) + 5/4 CF4(g) + 2 CO2(g) + HF(g)", "electronic energy, and free energy at 200, 300 and 400 °C with each gas at 1 bar, in eV": {"rev-vdW-DF2": [-3.37, -5.46, -5.87, -6.27], "r²SCAN+rVV10": [-3.36, -5.46, -5.87, -6.27], "optB88-vdW": [-3.18, -5.28, -5.68, -6.08], "RPBE": [-3.02, -5.12, -5.53, -5.93]}, "agreement": "The functionals agree on the sign at 300 °C, where they differ by up to 0.34 eV, or 6% of its mean size."}, "O2": {"reaction": "Ir(s) + O2(g) → IrO2(s)", "electronic energy, and free energy at 200, 300 and 400 °C with each gas at 1 bar, in eV": {"rev-vdW-DF2": [-2.81, -1.81, -1.61, -1.41], "r²SCAN+rVV10": [-2.98, -1.98, -1.78, -1.58], "optB88-vdW": [-3.06, -2.06, -1.87, -1.67], "RPBE": [-1.8, -0.8, -0.61, -0.41]}, "agreement": "The functionals agree on the sign at 300 °C, where they differ by up to 1.26 eV, or 86% of its mean size."}, "H2": "none"}, "decomposition_in_the_gas": {"method": "Single points in Gaussian bases in our DFT code, on PBE0-D3(BJ) structures, for the single steps that a search with the learned potential OrbMol-v2 found likeliest. Saddles have transition-state theory's rates, and bonds that break without one a ceiling, from rejoining at every collision. The rates are for 10 Pa of the vapour in 100 Pa of N2, and are forward ones alone, so less is lost where the products rejoin. Surfaces, chains and routes of several steps aren't counted, and can be far faster. Against 5 measured rates of silanes' and aluminium alkyls' eliminations at high pressure, the rates were off by a mean factor of 18.1 in ωB97M-V, 19.8 in PBE0-D3(BJ) and 86.0 in r²SCAN-D4. As free-energy barriers, in ωB97M-V, 8 differences between them of over 0.2 eV (0.68 on average) were 29% off, and 100% had the right sign. So ωB97M-V missed our pass mark (tenfold, with differences under 50% off and 85% right in sign). No transition metal's rate was checked, nor the slowing at low pressure. These rates aren't in the simulation.", "Ir(hfac)(CO)2": {"fastest_at_400_°C": "Ir(hfac)(CO)2 → Ir(hfac)(CO) + CO", "log10 of a ceiling on the calculated channels' forward rate per second at 200, 300 and 400 °C": {"ωB97M-V": [-11.9, -6.6, -2.9], "PBE0-D3(BJ)": [-14.6, -9.0, -4.9], "r²SCAN-D4": [-12.3, -7.7, -4.5], "ωB97M(2)": [-13.8, -8.2, -4.3], "CCSD(T)": [-13.0, -7.5, -3.6]}}, "O2": {"fastest_at_400_°C": "O2 → 2 O", "log10 of a ceiling on the calculated channels' forward rate per second at 200, 300 and 400 °C": {"ωB97M-V": [-48.3, -38.7, -32.0], "PBE0-D3(BJ)": [-49.1, -39.4, -32.5], "r²SCAN-D4": [-51.4, -41.2, -34.1], "ωB97M(2)": [-47.9, -38.4, -31.7], "CCSD(T)": [-45.8, -36.6, -30.2]}}, "H2": {"fastest_at_400_°C": "H2 → 2 H", "log10 of a ceiling on the calculated channels' forward rate per second at 200, 300 and 400 °C": {"ωB97M-V": [-39.8, -31.6, -25.8], "PBE0-D3(BJ)": [-38.0, -30.1, -24.5], "r²SCAN-D4": [-39.4, -31.3, -25.6], "ωB97M(2)": [-39.8, -31.6, -25.8], "CCSD(T)": [-40.2, -31.9, -26.1]}}}}, "simulated_growth": {"about": "Simulated every 25 °C. Growth is the metal's atoms a nm² in the last cycle, and counts from 0.15. It's unlimited, as in chemical vapour deposition, if it's over 30 or if a dose of the precursor by itself still deposits over a quarter as much after 200 to 1,900 s of it, on the shared steps, which lack any traps or routes that this cycle's add. That deposit may then still be changing, by tenfold or more. What one reactant deposits otherwise is named at about that share, and etching is a net loss of the metal. Such rates assume an endless supply of gas. Self-limited growth needn't be saturated, since the cycle may clear the residues that stop a reactant by itself. A window is where growth is self-limited, the metal's share of the deposit is within 9 at.% of the film's, the precursor doesn't go on depositing with its residues, and no foreign solid is named. One is named only if it's favoured at the end of every dose (in unlimited growth, of the precursor's), among the elements and the incomplete set of compounds, nearly all binary, that were calculated. The face also has to hold over one atom a nm² of each of its foreign elements, even if only in whole ligands, so a solid may be favoured within a window too. Of several, the one that gains most for each of its atoms is named, though another may be more stable. Where the cycles swing, and no solid passes that test in all of them, one that passes it in over half of them is named. All four functionals put every checked deposition from a halide, a carbonyl or RuO4 too far uphill, by about half of its enthalpy's mean size, so a lack of growth, or etching, may be false even where they agree.", "doubt": "In the model all sites are alike, and each fragment and top has the best place that was found, so on this face every site can act as the step's edge, and the terraces have no paths of their own. As the precursor lands, a ligand already lets go of much of its hold on the metal, so its binding includes that, and its first barriers aren't those of the whole molecule. Whether a search finds such a form is partly chance, and can make similar precursors' binding differ by over 2 eV. The precursor's carbon has no sink in the model's main runs, so any that stays shuts the face, and limits the growth by assumption. A lack of deposition by the precursor alone, or a window's upper end, is therefore no sign that it's stable. In the other limit, if its carbon can also become graphite with no barrier, which may be too easy, the precursor alone still stops up to 650 °C in rev-vdW-DF2. Other residues, or fragments that don't reach bare C, can still shut the face, so that is no sign of stability either. IrO2 or IrO3 leaves as fast as its vapour pressure in the model allows at 325 to 650 °C in rev-vdW-DF2; 500 to 650 °C in r²SCAN+rVV10; 325 to 650 °C in optB88-vdW. That rate is an upper bound, and the pressure can be several powers of ten off, so any etching, onset or end of growth there is unsure. At 200 °C in rev-vdW-DF2; 200 °C in optB88-vdW; 125 °C in RPBE the cycles don't settle, but swing, and their mean is given. Such swings need the model's uniform layer, and may not be real. Up to 400 °C the film is etched as IrO3 in only some functionals (400 °C in rev-vdW-DF2; 100 to 125 and 175 to 400 °C in RPBE), so that may be their error. At 100 °C that gas's vapour pressure is about 1e-16 Pa in rev-vdW-DF2, 1e-25 Pa in r²SCAN+rVV10, 1e-17 Pa in optB88-vdW and 1e3 Pa in RPBE.", "rev-vdW-DF2": {"outcomes": {"50 to 100 °C": "no growth of Ir, with solid C favoured", "125 to 375 °C": "self-limited growth", "400 to 650 °C": "etching"}, "°C": [100, 150, 200, 250, 300, 350, 400], "Ir in a cycle": [0.02, 2.5, 4.1, 4.4, 4.3, 3.9, -2.2], "Ir from the precursor alone, with no sink for its carbon": [0, 0, 0, 0, 0, 0, 0], "Ir from the precursor alone, if its residues can form solids, and its carbon graphite, with no barrier": [0, 0, 0, 0, 0, 0, 0], "still_changing_in_the_last_cycle": "100 °C", "where_the_layer_swings_from_cycle_to_cycle_so_that_the_last_ones'_mean_is_given": "175 to 200 °C", "C left in broken ligands by its first dose": [8.4, 11, 11, 11, 12, 10, 8.4], "at_100_°C_where_the_cycles_give_no_growth": {"left_on_each_nm2": {"O2*": 9.3, "H*": 5.5, "CF3C(O)O*": 2.7, "CF*": 1.6}, "most_limiting_step": "The face is still slowly filling with F and O, of which the doses remove less than they bring."}}, "r²SCAN+rVV10": {"outcomes": {"50 to 100 °C": "no growth of Ir, with solid C favoured", "125 to 575 °C": "self-limited growth", "600 to 650 °C": "etching"}, "°C": [100, 150, 200, 250, 300, 350, 400], "Ir in a cycle": [0.008, 1.8, 4.0, 5.0, 5.9, 4.8, 4.2], "Ir from the precursor alone, with no sink for its carbon": [0, 0, 0.023, 0, 0, 0, 0], "Ir from the precursor alone, if its residues can form solids, and its carbon graphite, with no barrier": [0, 0, 0.015, 0, 0, 0, 0], "where_the_layer_swings_from_cycle_to_cycle_so_that_the_last_ones'_mean_is_given": "225 °C", "C left in broken ligands by its first dose": [8.4, 8.8, 12, 11, 12, 12, 10], "at_100_°C_where_the_cycles_give_no_growth": {"left_on_each_nm2": {"O2*": 9.3, "H*": 6.5, "CHC(CF3)O*": 1.9, "CO*": 1.3}, "most_limiting_step": "The face is still slowly filling with F, of which the doses remove less than they bring."}}, "optB88-vdW": {"outcomes": {"50 to 100 °C": "no growth of Ir, with solid C favoured", "125 to 400 °C": "self-limited growth", "425 to 650 °C": "etching"}, "°C": [100, 150, 200, 250, 300, 350, 400], "Ir in a cycle": [0, 2.5, 2.7, 3.0, 3.2, 3.5, 2.2], "Ir from the precursor alone, with no sink for its carbon": [0, 0, 0, 0, 0, 0, 0], "Ir from the precursor alone, if its residues can form solids, and its carbon graphite, with no barrier": [0, 0, 0, 0, 0, 0, 0], "where_the_layer_swings_from_cycle_to_cycle_so_that_the_last_ones'_mean_is_given": "200 °C", "C left in broken ligands by its first dose": [8.4, 12, 11, 10, 10, 8.2, 8.3], "at_100_°C_where_the_cycles_give_no_growth": {"left_on_each_nm2": {"O2*": 9.3, "H*": 5.5, "CHC(CF3)O*": 2.6, "CF3C(O)O*": 2.2}, "most_limiting_step": "None was found within a few cycles, but making O2* → 2 O* ten times faster both ways helps later. Over the last 20 of 200 more cycles the mean growth is 4.1e-05 with that haste, and 6e-06 without. No other step was followed so long."}}, "RPBE": {"outcomes": {"50 to 75 °C": "no growth of Ir, with solid C favoured", "100 °C": "etching, with solid C favoured", "125 °C": "etching", "150 °C": "no growth of Ir", "175 to 650 °C": "etching"}, "°C": [100, 150, 200, 250, 300, 350, 400], "Ir in a cycle": [-0.78, -0.03, -7.8, -440, -4600, -12000, -23000], "Ir from the precursor alone, with no sink for its carbon": [0, 0.023, 0, 0, 0, 0, 0], "Ir from the precursor alone, if its residues can form solids, and its carbon graphite, with no barrier": [0, 0.011, 0, 0, 0, 0, 0], "still_changing_in_the_last_cycle": "150 °C", "earlier_cycles_that_did_grow_where_the_last_doesn't,_if_ten_or_more": {"150 °C": 70}, "where_the_layer_swings_from_cycle_to_cycle_so_that_the_last_ones'_mean_is_given": "125 °C", "C left in broken ligands by its first dose": [7.0, 11, 8.8, 10, 8.4, 6.4, 6.4], "at_150_°C_where_the_cycles_give_no_growth": {"left_on_each_nm2": {"IrO*": 4.9, "CF3C(O)O*": 2.1, "H*": 1.9, "CF*": 0.55}, "most_limiting_step": "None was confirmed. Making Ir(hfac)(CO)2* → Ir(CO)2* + hfac* ten times faster both ways raises the growth a few cycles later from -0.077 to 0.15, the most of 37 tried that pile up no residue, but that gain fades. Over the last 20 of 200 more cycles the mean growth is -0.85 with that haste, and -0.9 without. No other step was followed so long."}}, "rev-vdW-DF2, if every adsorbate crowds every other": {"50 to 75 °C": "no growth of Ir, with solid IrO2 favoured", "100 °C": "no growth of Ir", "125 to 250 °C": "no growth of Ir, with solid C favoured", "275 to 375 °C": "self-limited growth", "400 to 650 °C": "etching"}}, "one_simulated_cycle": {"about": "Cycle 5 of rev-vdW-DF2's simulation at 250 °C, on each nm². Only the largest amounts are given.", "doses": [{"dose": "Ir(hfac)(CO)2", "gases_given_off_less_taken_up": {"CO(g)": 12, "CF3CHO(g)": 4.7, "Ir(hfac)(CO)2(g)": -4.4, "HF(g)": 0.066, "H2(g)": 0.05}, "left_after_its_purge": {"CC(CF3)O*": 3.6, "CF*": 0.74, "CF3CO*": 0.23, "C2*": 0.15, "H*": 0.12, "CO*": 0.087}}, {"dose": "O2", "gases_given_off_less_taken_up": {"O2(g)": -13, "CO2(g)": 4.8, "HF(g)": 0.12}, "left_after_its_purge": {"CF3C(O)O*": 3.9, "IrO3*": 3.4, "O*": 1.8, "F*": 0.63, "IrO2*": 0.17}}, {"dose": "H2", "gases_given_off_less_taken_up": {"H2(g)": -29, "H2O(g)": 16, "HF(g)": 11, "CH4(g)": 3.4, "CF3CHO(g)": 0.43}, "left_after_its_purge": {"CO*": 3.4, "H*": 0.58}}]}, "simulated_window_up_to_400_°C": {"rev-vdW-DF2": "125 to 375 °C", "r²SCAN+rVV10": "125 to 400 °C", "optB88-vdW": "125 to 400 °C", "RPBE": "none", "agreement": "The functionals disagree on whether there is one.", "rev-vdW-DF2, if every adsorbate crowds every other": "275 to 375 °C", "what the precursor's own deposition leaves of each window if its carbon can also become graphite with no barrier": {"rev-vdW-DF2": "125 to 375 °C", "r²SCAN+rVV10": "125 to 400 °C", "optB88-vdW": "125 to 400 °C"}, "caveat": "Within rev-vdW-DF2's window, a long dose of the precursor by itself favours solid C. It might go on decomposing on that solid, which the model can't show, so a real window may end far lower.", "solids_within_a_cycle": "At 250 °C rev-vdW-DF2 favours solid C after Ir(hfac)(CO)2, by 0.84 eV an atom; and IrO2 after O2, by 0.47 eV an atom. The model keeps such atoms on top, for another dose to remove, so a real film may be less pure, or that solid."}}